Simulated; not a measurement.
{"formula": "Sr2(CN2)Br2", "space_group": "C2/m", "property": "refractive index and optical absorption", "method": {"name": "r²SCAN by independent particles, moved to HSE06's gap, without excitons, local fields, phonons or spin–orbit coupling", "program": "dft", "known_error": "In our tests on 54 crystals with direct gaps over 1.2 eV, it missed the refractive index measured below the gap by 3% on average, while Abbe numbers were about a quarter too high, and absorption near the edge was often only half the measured."}, "notes": ["Local fields, which are strong in a molecule or a molecular ion, would lower the index most along its bonds, and can halve the birefringence.", "The onsets rest on HSE06's gap, which is too narrow in such halides, and leave out excitons, which lower a real edge and so take back part of that error. In our tests on five, that gap lay from 1.5 eV under the measured edge of absorption to 0.3 above it.", "Coordinates of k are in the reciprocal axes of the conventional cell.", "The remaining notes are on the crystal's structure and ground state.", "The gap in r²SCAN is typically 20 to 30% too narrow, by our tests."], "values": {"refractive_index_at_long_wavelengths": 1.81, "electronic_permittivity": 3.27, "refractive_index_at_589_nm": 1.84, "refractive_index_at_589_nm_by_polarisation": {"along b": 1.75, "at 23° from c": 1.76, "at 16° from a": 2.01}, "birefringence_at_long_wavelengths": 0.238, "birefringence_at_589_nm": 0.261, "abbe_number": 35, "onset_of_direct_absorption_at_1_per_μm_eV": 5.84, "onset_above_band_gap_eV": 0.65, "onset_of_direct_absorption_at_10_per_μm_eV": 5.9, "direct_absorption_at_589_nm_per_μm": 0, "efficiency_of_an_ideal_solar_cell_0.5_μm_thick_by_direct_absorption_percent": 0.0}, "structure": {"cell": {"a": 9.942, "b": 4.347, "c": 7.534, "beta": 97.22}, "sites": [["Sr", "4i", 0.3187, 0, 0.2138], ["C", "2a", 0, 0, 0], ["N", "4i", 0.114, 0, 0.9526], ["Br", "4i", 0.3706, 0, 0.6507]], "relaxed_in": "r²SCAN", "starting_structure": "a calculated one, made by putting other elements into a structure from the Materials Project or the Crystallography Open Database and relaxing it with the learned potential PET-OMat"}, "ground_state": {"method": "r²SCAN", "program": "dft", "energy_above_hull_meV_per_atom": 0, "magnetic_order": "none"}, "notes_on_the_results": {"notes": ["Every transition is moved up by 0.69 eV, which makes the least direct gap 5.68 eV, as in HSE06. The band gap in HSE06 is 5.19 eV, and without phonons nothing is absorbed between the two.", "The transition across r²SCAN's least direct gap, at the zone-boundary point k = (1, 0, 0), is forbidden or nearly so: its Kane energy 2|p|²/m is under 0.01 eV. The first transition at that point whose mean Kane energy is 1 eV or more lies 0.85 eV higher.", "The polarisations' onsets lie close together: their spread, from where one reaches 1 per μm to where all do, is 0.07 eV.", "Up to 13 eV, the mean ε₂, smoothed by 0.1 eV, has a peak of 5.8 at 8.5 eV."]}, "run_times": {"this_property": ["HSE06 single point with band energies (7 atoms, 30 k-points, bands at 7 k-points): 11 s on 16 vCPUs (Intel Xeon).", "r²SCAN single point with independent-particle optics (7 atoms, 108 k-points, 65 bands, k·p interpolation between the k-points): 33 s on 4 vCPUs (AMD EPYC).", "r²SCAN single point with independent-particle optics (7 atoms, 108 k-points, 1 k-point for the optics, 28 empty bands): 10 s on 4 vCPUs (AMD EPYC).", "Together these used 5.8 vCPU-minutes."]}}